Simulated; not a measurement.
{"formula": "SrCO3", "space_group": "Pnma", "property": "lattice thermal conductivity", "of": {"temperature_K": 600}, "method": {"name": "the phonons' Boltzmann equation with three-phonon, four-phonon and isotope scattering, and wave-like tunnelling between branches, on forces from r²SCAN", "program": "The DFT code, and phono3py 4.13, with our own scripts for the force constants, the four-phonon rates and the isotopes' scattering", "known_error": "In our test of r²SCAN near 300 K on 44 crystals that are bonded in three dimensions, it lay typically 13% above single crystals' measured values and 50% above polycrystals', and one in ten was off by a factor of 2. Our first tests had four-phonon rates from the quartic constants alone. With this record's method, on r²SCAN's or r²SCAN+rVV10's forces from the DFT code, 68 crystals' conductivities near 300 K lay a median of 12% above their measured values, and missed them by a factor of 1.3 on average. Most of those have no molecular ion."}, "notes": ["The conductivity is a mean over directions, for the perfect lattice as it is at 0 K, whether or not that survives to this temperature.", "The force constants were fitted to the forces in 70 randomly displaced supercells, with Born charges found by perturbation theory with r²SCAN.", "The strongest bonds set the cubic forces' share, which says little of a loosely held atom.", "The carriers' medians are weighted by the heat that each mode carries, and that of the free path needn't be the product of the other two. These medians follow whichever modes still carry the heat, so more scattering can raise them.", "Branches are counted from the lowest at each wavevector.", "The phonons' mesh has 315 wavevectors, and a listed mode's share of the heat is that of all its equivalent wavevectors together. The modes nearest Γ also stand for the longer waves that the mesh misses, so their shares, and those of the lowest frequencies, depend on the mesh. The four-phonon rates are sampled at random, so the lifetime and share of a mode that is scattered mostly that way can be far off.", "Tunnelling between branches is in the conductivity, and is left out of the shares of the heat and of the medians.", "The grains' walls are taken to scatter every phonon. The values by axis within one grain have the bulk crystal's tunnelling.", "An element's sites are numbered in the order in which the structure lists them.", "Wavevectors q are in the reciprocal axes of the conventional cell.", "The remaining notes are on the crystal's structure and ground state.", "The gap in r²SCAN is typically 20 to 30% too narrow, by our tests."], "structure": {"cell": {"a": 5.987, "b": 5.114, "c": 8.434}, "sites": [["Sr", "4c", 0.2434, 0.25, 0.0837], ["C", "4c", 0.087, 0.25, 0.7416], ["O", "4c", 0.0963, 0.25, 0.5894], ["O", "8d", 0.0876, 0.0321, 0.8183]], "relaxed_in": "r²SCAN", "starting_structure": "a measured one from the Crystallography Open Database"}, "values": {"conductivity_W_per_m_K": 2.0, "conductivity_by_axis_W_per_m_K": {"a": 2.1, "b": 2.0, "c": 1.9}, "isotopically_pure_conductivity_W_per_m_K": 2.0, "conductivity_in_100_nm_grains_W_per_m_K": 1.8, "conductivity_by_axis_within_one_100_nm_grain_W_per_m_K": {"a": 1.8, "b": 1.8, "c": 1.8}, "frequency_below_which_heat_is_carried_in_100_nm_grains_cm-1": {"50%": 85, "90%": 852}, "percent_of_heat_by_the_lowest_three_branches_in_100_nm_grains": 51, "lattice_thermal_diffusivity_mm2_per_s": 0.74, "isochoric_heat_capacity_MJ_per_m3_K": 2.68, "heat_carriers": {"median_free_path_nm": 4.8, "median_speed_km_per_s": 2.7, "median_lifetime_ps": 1.7, "percent_of_heat_capacity_that_carries_half_the_heat": 2.0}, "frequency_below_which_heat_is_carried_cm-1": {"50%": 77, "90%": 273}, "percent_of_heat_by_frequency_cm-1": {"0 to 200": 85, "200 to 400": 5, "400 to 600": 0, "600 to 800": 1, "800 to 1000": 3, "1000 to 1200": 0, "1200 to 1400": 0, "1400 to 1600": 6}, "percent_of_heat_by_branch": {"1": 18, "2": 17, "3": 20, "4": 5, "5": 4, "6": 2, "7 to 60": 33}, "modes_that_carry_the_most_heat": [{"branch": 3, "at": "q = (1/7, 0, 0)", "equivalent_wavevectors": 2, "frequency_cm-1": 36, "speed_km_per_s": 4.4, "lifetime_ps": 18, "percent_of_heat": 4.2}, {"branch": 3, "at": "q = (0, 0, 1/5)", "equivalent_wavevectors": 2, "frequency_cm-1": 42, "speed_km_per_s": 5.3, "lifetime_ps": 7.7, "percent_of_heat": 2.6}, {"branch": 1, "at": "q = (1/7, 0, 1/5)", "equivalent_wavevectors": 4, "frequency_cm-1": 28, "speed_km_per_s": 2.4, "lifetime_ps": 16, "percent_of_heat": 1.9}, {"branch": 1, "at": "q = (1/7, 1/9, 0)", "equivalent_wavevectors": 4, "frequency_cm-1": 33, "speed_km_per_s": 2.9, "lifetime_ps": 11, "percent_of_heat": 1.8}, {"branch": 3, "at": "q = (1/7, 1/9, 1/5)", "equivalent_wavevectors": 8, "frequency_cm-1": 71, "speed_km_per_s": 5.1, "lifetime_ps": 2.0, "percent_of_heat": 1.8}, {"branch": 3, "at": "q = (0, 1/9, 1/5)", "equivalent_wavevectors": 4, "frequency_cm-1": 62, "speed_km_per_s": 5.7, "lifetime_ps": 2.7, "percent_of_heat": 1.7}, {"branch": 3, "at": "q = (1/7, 0, 1/5)", "equivalent_wavevectors": 4, "frequency_cm-1": 58, "speed_km_per_s": 4.9, "lifetime_ps": 3.4, "percent_of_heat": 1.6}, {"branch": 3, "at": "q = (1/7, 1/9, 0)", "equivalent_wavevectors": 4, "frequency_cm-1": 55, "speed_km_per_s": 5.3, "lifetime_ps": 2.9, "percent_of_heat": 1.6}], "heat_capacity_weighted_anharmonic_linewidth_percent_of_frequency": 3.9, "that_linewidth_without_four_phonon_scattering_percent": 2.2, "cubic_forces_at_classical_thermal_displacements_percent_of_harmonic": 19, "four_phonon_percent_of_heat_carrying_phonons_scattering": 20, "tunnelling_percent_of_conductivity": 17}, "ground_state": {"method": "r²SCAN", "program": "dft", "energy_above_hull_meV_per_atom": 0, "magnetic_order": "none"}, "notes_on_the_results": {"notes": ["The isotopes' scattering is by Tamura's formula, with each atom's density of modes from our own sum over 16,666 wavevectors, in place of phono3py's widths.", "The four-phonon rates are our own sum of the golden rule. Beside the quartic constants, their amplitude has the cubic ones in second order, which cancel much of the quartic term where stiff bonds swing. Here four-phonon scattering still gives much of the mean linewidth. Small errors in the fitted constants can spoil that cancellation, so the linewidth may be too high, and the conductivity too low.", "Resonances, which the three-phonon rates already count, are subtracted from the four-phonon ones, and a rate that then falls below zero is set to zero.", "The conductivity would be 35% higher without four-phonon scattering, and unchanged in the relaxation-time approximation.", "Our own correction for the longest sound waves, which phono3py's mesh samples poorly, gives 10% of the conductivity.", "Tunnelling isn't calculated again for the mean values without four-phonon scattering, with one isotope of each element and in grains, but is held at 0.33 W/(m K).", "By the fitted force constants, the lowest optical mode at Γ is 101 cm⁻¹, with 65% of its kinetic energy on Sr and 28% on O (14% on O2 and 13% on O1); and the lowest mode of the waves that double the cell, at q = (0, 0, 1/2), is 58 cm⁻¹, moving the atoms mostly along a, with 64% of its kinetic energy on Sr and 30% on O (18% on O2 and 12% on O1).", "A separate calculation of its harmonic spectrum, by frozen waves, found no imaginary mode at its own wavevectors."]}, "run_times": {"this_property": ["Drawing of randomly displaced supercells: 2 s on 4 vCPUs (AMD EPYC).", "r²SCAN single point, 64 runs: from 9 s (100 atoms, 2 k-points) to 19 s (80 atoms, 2×2×2 k-mesh) on 16 vCPUs (AMD EPYC), summing to 14 min.", "r²SCAN single point, 10 runs: from 14 s (60 atoms, 4 k-points) to 23 s (80 atoms, 3 k-points) on 4 vCPUs (AMD EPYC), summing to 3.1 min.", "r²SCAN DFPT permittivity and Born charges with their ground state (20 atoms, 36 k-points, further k-points of its own for the field's response): 14 s on 16 vCPUs (AMD EPYC).", "phono3py and our own script, phonon Boltzmann transport with three-phonon scattering and randomly sampled four-phonon processes, after a fit of force constants to given forces (20 atoms, 315 three-phonon q-points): 28 min on 16 vCPUs (AMD EPYC).", "Together these used 11 vCPU-hours."]}}